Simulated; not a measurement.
{"formula": "C8H7ClO2", "space_group": "P2_1/c", "property": "spin–orbit splittings at the band edges", "method": {"name": "r²SCAN with spin–orbit coupling", "program": "dft", "known_error": "In our tests on 11 semiconductors with no atom heavier than tellurium, r²SCAN's split-off energies were typically 5% under the measured ones (in Carrier and Wei, arXiv:cond-mat/0403409), while its gaps are usually too narrow, and its spin splittings have had only one test against measurement (Sakano et al., arXiv:1205.3005)."}, "notes": ["The bands, and so the gap, were made self-consistent with spin–orbit coupling, with no atom moved.", "The crystal has an inversion, which with time reversal keeps every level twofold, so no band's spins are split.", "The remaining notes are on the crystal's structure and ground state.", "In a crystal of molecules, the gap in r²SCAN+rVV10 was typically 35 to 45% narrower than by G₀W₀ in our tests."], "structure": {"cell": {"a": 8.645, "b": 5.794, "c": 15.154, "beta": 102.37}, "sites": [["C", "4e", 0.1257, 0.1107, 0.2448], ["C", "4e", 0.1576, 0.2267, 0.6839], ["C", "4e", 0.1802, 0.1481, 0.3369], ["C", "4e", 0.2438, 0.0262, 0.7119], ["C", "4e", 0.2659, 0.1536, 0.8669], ["C", "4e", 0.2718, 0.654, 0.1463], ["C", "4e", 0.2977, 0.506, 0.3046], ["C", "4e", 0.3712, 0.5782, 0.0815], ["H", "4e", 0.0571, -0.0412, 0.2203], ["H", "4e", 0.1545, 0.0218, 0.3846], ["H", "4e", 0.1604, 0.7208, 0.1059], ["H", "4e", 0.3063, 0.121, 0.9386], ["H", "4e", 0.3327, 0.697, 0.6826], ["H", "4e", 0.3651, 0.6605, 0.3274], ["H", "4e", 0.4375, 0.6677, 0.974], ["O", "4e", 0.3642, 0.7215, 0.0138], ["O", "4e", 0.4528, 0.0973, 0.5921], ["Cl", "4e", 0.083, 0.2247, 0.0692]], "relaxed_in": "r²SCAN+rVV10", "starting_structure": "a measured one from the Crystallography Open Database"}, "values": {"r²SCAN_gap_without_the_coupling_eV": 4.47, "r²SCAN_gap_with_the_coupling_eV": 4.47, "valence_top_at": "Γ", "conduction_bottom_at": "Γ", "valence_spin_splitting_meV": 0, "valence_spin_splitting_coefficient_α_eV_Å": 0, "conduction_spin_splitting_meV": 0, "conduction_spin_splitting_coefficient_α_eV_Å": 0}, "ground_state": {"method": "r²SCAN+rVV10", "program": "dft", "energy_above_hull_meV_per_atom": 188, "magnetic_order": "none"}, "notes_on_the_results": {"notes": ["Without the coupling, neither edge is a threefold level that lies clear of the other bands, so no split-off energy is given.", "The remaining notes are on the crystal's structure and ground state.", "Its volume ends 8% smaller than in the measured structure from which it began. The calculation leaves out thermal and zero-point expansion."]}, "run_times": {"this_property": ["r²SCAN single point, 2 runs (72 atoms): 12 s (12 k-points) and 43 s (60 k-points) on 16 vCPUs (Intel Xeon).", "r²SCAN single point with band energies, 2 runs (72 atoms, 12 k-points): 11 s (bands at 5 k-points) and 36 s (bands at 47 k-points) on 16 vCPUs (Intel Xeon).", "r²SCAN+SOC single point with band energies (72 atoms, 12 k-points, with a search for the band edges over many further k-points): 43 s on 16 vCPUs (Intel Xeon).", "Together these used 39 vCPU-minutes."]}}